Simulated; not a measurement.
{"formula": "Ca2MgPt7P3", "space_group": "I-4m2", "property": "electric field gradients and quadrupole couplings", "method": {"name": "r²SCAN", "program": "dft", "known_error": "In our tests on 74 crystals, 83 quadrupole couplings of various elements lay typically 10% from the measured ones, and within 25% four times in five, though small ones can be far off."}, "notes": ["The gradients are for atoms at rest. Vzz is the tensor's principal value of largest size. A coupling is the size of eQVzz/h, for the isotope's tabulated quadrupole moment Q (Stone, IAEA, INDC(NDS)-0833, 2021). A site's number counts its element's sites in the structure's order.", "Spin–orbit coupling is left out, which can move the gradients at and beside Pt. In our tests it moved some heavy elements' by next to nothing, and Bi's in Bi₂Se₃ by over half."], "caution": "Some of these results are doubtful; see the notes after them.", "structure": {"cell": {"a": 4.031, "c": 26.885}, "sites": [["Ca", "4e", 0, 0, 0.1657], ["Mg", "2a", 0, 0, 0], ["Pt", "2b", 0, 0, 0.5], ["Pt", "4e", 0, 0, 0.2926], ["Pt", "4f", 0, 0.5, 0.0735], ["Pt", "4f", 0, 0.5, 0.575], ["P", "2c", 0, 0.5, 0.25], ["P", "4e", 0, 0, 0.3775]], "relaxed_in": "r²SCAN", "starting_structure": "a calculated one, made by putting other elements into a structure from the Materials Project or the Crystallography Open Database and relaxing it with the learned potential PET-OMat"}, "values": {"sites": {"Ca": {"Vzz_1e21_V_per_m2": 0.44, "asymmetry": 0.18, "isotope": "43Ca", "quadrupole_coupling_size_MHz": 0.437, "highest_NQR_line_MHz": 0.093}, "Mg": {"Vzz_1e21_V_per_m2": 0.1, "asymmetry": 0.0, "Vzz_axis": "along c", "isotope": "25Mg", "quadrupole_coupling_size_MHz": 0.475, "highest_NQR_line_MHz": 0.142}, "Pt1": {"Vzz_1e21_V_per_m2": null}, "Pt2": {"Vzz_1e21_V_per_m2": null}, "Pt3": {"Vzz_1e21_V_per_m2": null}, "Pt4": {"Vzz_1e21_V_per_m2": null}, "P1": {"Vzz_1e21_V_per_m2": 3.29, "asymmetry": 0.0}, "P2": {"Vzz_1e21_V_per_m2": -1.15, "asymmetry": 0.53}}}, "ground_state": {"method": "r²SCAN", "program": "dft", "energy_above_hull_meV_per_atom": 0, "magnetic_order": "none"}, "notes_on_the_results": {"notes": ["In 10²¹ V/m², Vzz comes out as −7.02 (asymmetry 0.00) at Pt1, +43.7 (asymmetry 0.59) at Pt2, −3.29 (asymmetry 0.94) at Pt3 and −4.08 (asymmetry 0.17) at Pt4. That isn't given as a value, since it's what is left of large parts that cancel, on which our codes have disagreed.", "At Ca, P1 and P2, a coarser mesh of k-points may change the gradient by up to a quarter, or by 0.04 × 10²¹ V/m² where it is small.", "Where the asymmetry is near 1, Vzz's sign and axis say little."]}, "run_times": {"this_property": ["r²SCAN single point with electric field gradients (13 atoms, 1,024 k-points): 22 s on 16 vCPUs (AMD EPYC).", "r²SCAN single point with electric field gradients (13 atoms, 400 k-points): 20 s on 4 vCPUs (AMD EPYC).", "Together these used 7.2 vCPU-minutes."]}}